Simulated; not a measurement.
{"formula": "Ag2HgSnSe2S2", "space_group": "C2", "property": "infrared spectrum", "method": {"name": "r²SCAN+rVV10, from the harmonic vibrations at Γ and the Born charges, with the response to a field in r²SCAN", "program": "dft", "known_error": "In our tests of r²SCAN on 200 measured infrared and Raman lines of 41 crystals, half of the frequencies were within 1.6% and nine in ten within 7%, soft ones worst, but no intensity was compared with a measurement."}, "notes": ["By symmetry, the optical modes are 10A + 11B, seen in both Raman and infrared spectra.", "The lines are at their harmonic, transverse frequencies. Stability away from Γ wasn't calculated. Only some are described one by one, mostly the strongest. Intensities are areas, averaged over directions and for a mole of the formula as it's written. A relative one has the largest as 100. Brackets give the direction of the field that is absorbed. Only the main shares of the kinetic energy are given. A line with no motion named may still stretch bonds.", "The remaining notes are on the crystal's structure and ground state.", "The ground state's two gaps alone don't show whether spin–orbit coupling has inverted the bands.", "r²SCAN+rVV10 puts Cu's and Ag's filled d levels too high, so such a compound's gap is typically 0.6 to 1.1 eV too narrow, and can close."], "caution": "Some of these results are doubtful; see the notes after them.", "values": {"infrared_active_lines": 21, "strongest_line_cm-1": null}, "structure": {"cell": {"a": 13.387, "b": 5.805, "c": 5.874, "beta": 115.57}, "sites": [["Ag", "4c", 0.2461, 0, 0.2892], ["Hg", "2a", 0, 0.5574, 0], ["Sn", "2b", 0, 0.0417, 0.5], ["Se", "4c", 0.1333, 0.7854, 0.8562], ["S", "4c", 0.1157, 0.2676, 0.3624]], "relaxed_in": "r²SCAN+rVV10", "starting_structure": "a calculated one from the Open Quantum Materials Database"}, "ground_state": {"method": "r²SCAN+rVV10", "program": "dft", "energy_above_hull_meV_per_atom": 29, "magnetic_order": "none"}, "notes_on_the_results": {"notes": ["In r²SCAN+rVV10 the least direct gap is only 0.20 eV, which is too small for us to rely on the response to a field. So the spectrum's numbers are only as calculated, and none but the number of lines counts as a value.", "Of the other modes, the infrared spectrum allows those at 20, 35, 38, 53, 55, 95, 98, 149, 162, 206 and 249 cm⁻¹.", "The second strongest line, at 319 cm⁻¹, is 80% as strong as the strongest, so a small error could make them change places.", "The Born charges, as means over directions and each element's atoms, are 1.23 for Ag, 2.79 for Hg, 3.11 for Sn, −1.91 for Se and −2.27 for S.", "The lowest frequency is too near zero to tell whether the crystal would distort, since for such a vibration a real one under 20 cm⁻¹ can't be told from an imaginary one.", "The highest longitudinal wave lies at 348 cm⁻¹.", "Spin–orbit coupling may invert the bands, and these values, which leave it out, could then be far off."]}, "run_times": {"this_property": ["r²SCAN+rVV10 finite-difference Γ-point phonons with their ground state (8 atoms, 200 k-points): 4.6 min on 16 vCPUs (AMD EPYC).", "r²SCAN DFPT permittivity and Born charges with their ground state, 2 runs (8 atoms): 38 min (720 k-points, 4,896-point k-mesh for the field's response in a reduced basis) and 2.7 h (200 k-points, 9,600-point k-mesh for the field's response in a reduced basis) on 32 vCPUs.", "Together these used 109 vCPU-hours."]}}